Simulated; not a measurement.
{"formula": "Fr2KI3", "space_group": "P-3m1", "property": "barrier to an ion's migration", "of": {"ion": "K", "charge": 1, "mechanism": "vacancy", "path": "the easiest"}, "method": {"name": "HSE06 in a supercell, on paths from nudged elastic bands in the learned potential PET-MAD", "program": "The DFT code, with UPET 0.3.1 and ASE 3.30 for the paths", "known_error": "In our tests on 21 barriers of charged defects in insulators, nearly all of them vacancies, HSE06 missed the measured one by 0.16 eV on average and was too low in 17, where r²SCAN missed by 0.13 eV."}, "notes": ["The barrier is the least energy, above the lowest form of one isolated vacancy, at which the hops that were found join into an endless path. The energy to make the vacancy, its binding to other defects, and zero-point motion are left out.", "The supercell has 54 atoms and repeats every 15.8 Å, with the crystal's lattice held. The vacancy is made by removing K⁺, against a uniform background charge, so no polaron goes with it. The lattice is r²SCAN+rVV10's, and HSE06's own could give another barrier. Nothing is added to HSE06 for the dispersion forces that the ground state's method has. The potential has no notion of charge, so its own energies may be those of another charge.", "The potential's own figures and the size corrections come from structures that the learned potential PET-MAD relaxed and DFT didn't. The potential was trained on r²SCAN, and has no notion of charge.", "Each energy has its own size correction, for the strain between the defect and its periodic copies, which the potential finds in a cell of 324 atoms.", "HSE06 samples the supercell's whole zone with one special k-point.", "The search follows a limited number of forms and hops, and can miss a lower path.", "Fixed settings of the search for hops, unless a run says otherwise: BFGS relaxes the defect's forms to 0.015 eV/Å or for 150 steps, whichever comes first. Each hop is first relaxed halfway along, in up to 5 of the roomiest ways past the atoms in between. Only hops that may bear on a barrier, and a few more, get a band, by one of those ways. Another way gets one only if its middle lies below that band's top, so a lower way can be missed. A band starts with 5 to 9 images between its ends, and has springs of 1 eV/Å² and the improved tangent. FIRE moves it to 0.3 eV/Å or for 25 steps, and then, with its top image climbing and looser limits for the others, to 0.04 eV/Å or for 80 steps. A band that passes a resting place is split there. A top image that hasn't settled is then moved on its own, by BFGS. A hop is given up if its ends relax to other places, if over 0.12 eV/Å is left on its top image, or if an atom jumps over 2.2 Å between images. In a larger cell BFGS relaxes each form and saddle to 0.01 eV/Å or for 110 steps, with a saddle kept from moving along its unstable mode, or along its band if none is found. It counts as lost there if its fastest atom's distance to one of its 4 nearest neighbours changes by over 0.3 Å. Any band still running 120 minutes into the search is stopped, and so is any relaxation at 180 minutes.", "Fixed settings of the denser bands in PET-MAD: up to 12 hops that still have no saddle, and may decide the easiest path or the barrier that was asked for, get such bands from two starts, and keep the lower. Those have 7 to 35 images between their ends, whatever number the run has set, and springs of 5 eV/Å². FIRE moves them whole for up to 250 steps, and only then do their top images climb, by BFGS. They are given up 220 minutes into the search, and in this potential the search's other two limits on time are 180 minutes longer than usual.", "Fixed settings of DFT's correction of a hop: it takes up to 10 quasi-Newton steps, which start from the potential's force constants and move no atom over 0.2 Å. They end once the next is predicted to change the energy by under 0.02 eV, or 0.06 after the last that is allowed, and that change is added. A saddle whose first forces reach 0.15 eV/Å (rms) is also tested by a step off it, if any step is left. HSE06 takes its own such steps after the semilocal functional's, from that one's geometry and force constants wherever it has settled the cell.", "The values leave out spin–orbit coupling.", "The remaining notes are on the crystal's structure and ground state.", "Nearly all the compounds of Fr from which the hull is built are copies of like elements' compounds, so a missing competing phase is likelier than usual.", "The gap of a halide in r²SCAN+rVV10 is typically 25 to 35% too narrow, by our tests.", "With spin–orbit coupling a gap in r²SCAN+rVV10 is usually too narrow, so it needn't be nearer the real one than the gap without."], "caution": "Some of these results are doubtful; see the notes after them.", "values": {"barrier_eV": 0.66, "path_crosses_the_crystal": "in the ab plane", "hops_calculated_in_DFT": [{"between": "two K sites", "length_Å": 5.28, "direction": "along a", "saddle_above_the_lowest_form_eV": 0.66}], "neighbours_of_the_moving_ion": {"at_the_limiting_saddle": "4 I at 3.24 to 3.63 Å and 1 Fr at 4.28 Å", "nearest_other_atom_there": "K at 4.19 Å", "nearest_I_there_had_they_not_moved": "2.39 to 3.88 Å", "nearest_I_when_it_is_on_its_lattice_site": "6 at 3.57 Å"}, "size_correction_in_the_barrier_eV": 0.05, "by_the_learned_potential_alone": {"barrier_eV": 0.66, "energies_along_the_limiting_hop_without_size_correction_eV": [0.0, 0.06, 0.11, 0.31, 0.55, 0.6, 0.57, 0.35, 0.12, 0.06, 0.0], "limiting_hop_bows_by_Å": 0.7}}, "structure": {"cell": {"a": 5.276, "c": 13.342}, "sites": [["Fr", "2d", "1/3", "2/3", 0.3196], ["K", "1a", 0, 0, 0], ["I", "1b", 0, 0, 0.5], ["I", "2d", "1/3", "2/3", 0.8612]], "relaxed_in": "r²SCAN+rVV10", "starting_structure": "a guess, made by putting other elements into another crystal's structure, with its cell estimated from like compounds, by learned potentials and a fit to DFT's volumes"}, "ground_state": {"method": "r²SCAN+rVV10", "program": "dft", "energy_above_hull_meV_per_atom": 47, "magnetic_order": "none"}, "notes_on_the_results": {"notes": ["In PET-MAD the perfect supercell is slightly unstable: relaxed from small random shifts, its atoms end up to 0.32 Å from their sites, and its energy falls by 0.9 meV per atom, or 0.05 eV in all. The hops are those of the distorted supercell, with one of each kind standing for the rest.", "For comparison, r²SCAN+rVV10 by the DFT code puts the limiting saddle 0.69 eV above the same form of the vacancy, with the same correction for the cell's size, where HSE06 has 0.66.", "On the vacancy as r²SCAN+rVV10 had relaxed it, HSE06 found forces of 0.04 eV/Å (rms), and took 1 step, which moved atoms by up to 0.08 Å. On the saddle as r²SCAN+rVV10 had relaxed it, HSE06 found forces of 0.03 eV/Å (rms), and took 1 step, which moved atoms by up to 0.06 Å.", "To the potential this lattice is squeezed, with a mean pressure of 0.5 GPa, which can shift its own values.", "No second potential knows these elements, so none checks it."]}, "run_times": {"this_property": ["HSE06 single point (6 atoms, 9 k-points): 6 s on 16 vCPUs (Intel Xeon).", "HSE06 single point, 4 runs (53 atoms, 1 k-point, charged cell): 2.2 to 3.3 min each on 32 vCPUs (Intel Xeon), summing to 10 min.", "r²SCAN+rVV10 single point (6 atoms, 9 k-points): 13 s on 4 vCPUs (Intel Xeon).", "r²SCAN+rVV10 single point, 5 runs (53 atoms, 1 k-point, charged cell): 91 s to 3.2 min each on 16 vCPUs, summing to 12 min.", "The learned potential PET-MAD, relaxations and nudged elastic bands for a vacancy's hops (53 atoms, at least 1 path, minima and saddles relaxed again with 323 atoms): 2.4 min on 16 vCPUs (Intel Xeon).", "The learned potential PET-MAD, finite-difference Hessian to precondition DFT's steps, 2 runs (53 atoms): 33 to 38 s each on 4 vCPUs (AMD EPYC).", "Together these used 9.2 vCPU-hours."]}}